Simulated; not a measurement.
{"layers_of": "TaCp", "formula": "TaC5H5", "series": "Only the coverage changes.", "abbreviations": {"Cp": "cyclopentadienyl, C5H5"}, "face": "ε-TaN(10-11)", "about": "Part of a network of reactions for the thermal atomic layer deposition of TaN on itself. The slab was cut from the crystal at rev-vdW-DF2's lattice (a = 5.210, c = 2.913 Å), and is 9.2 Å thick, with its lowest 58% of atoms held and N outermost. In rev-vdW-DF2 it had the lowest surface energy of 12 endings with the film's own formula, of 4 low-index faces that aren't polar, each in its smallest cell. In rev-vdW-DF2's tests of this slab with Cl, CO and an adatom, a finer k-mesh than the energies' moved an energy of adsorption by up to 0.02 eV (0.7%), a wider cell (where the site was the same) by 0.006 eV (0.3%), and more held layers by 0.03 eV (1.1%), where the percentages are of those energies' mean size. Vibrations are taken on a rigid slab, so by the reduced mass the stretch of a bond to one of its N, other than H's, can be a quarter or more too low. The film is taken to be this form of the crystal, though it may grow in another, or be amorphous.", "method": "Plane-wave PAW DFT in our DFT code. rev-vdW-DF2 made the structures and vibrations, from starts that learned potentials proposed, and r²SCAN+rVV10, optB88-vdW and RPBE are single points on those structures. optB88-vdW is close kin to rev-vdW-DF2, so their agreement shows little. RPBE has no dispersion, so it binds large fragments too weakly, to the slab and to each other. A star marks what is adsorbed. Energies are electronic, with no zero-point energy unless they say so. PET-MAD ran with D3 dispersion. The slab is Ta84N84, with its lowest 98 atoms held, in a cell of 1.96 nm² by 27.5 Å, with a dipole correction. Its k-mesh is 2×2 shifted for structures and 2×2 shifted for energies, which are extrapolated from a Gaussian smearing of 0.2 eV. Each energy had a search for lower electronic states. rev-vdW-DF2's also tested for a magnet, and the other methods have spin only where it found one. Each layer is the lowest that was found with every copy whole and touching the slab, and with no atom of the slab over about 1.8 Å from its site. It has to repeat with the cell, so an order that doesn't fit is missed. Copies may not come within bonding distance, of about 1.25 single bonds, except by metal, Si or B atoms, or as bare P. Nothing here tests a layer against breaking up, or against a compound of the film. The cell holds only a few copies, and some counts can't pack evenly in it. So where the binding jumps, and by how much, depends on the cell as well as on the ligand. ", "known_errors": ["Against 9 binding energies of H, O and small molecules on Ru, Rh and Ir, derived from measurements, the mean absolute error was 0.33 eV (29% of the mean size) in rev-vdW-DF2, 0.49 (43%) in r²SCAN+rVV10, 0.33 (29%) in optB88-vdW and 0.29 (25%) in RPBE. In rev-vdW-DF2, all of them were too strong. RPBE's error is mostly that of NH₃ and two alkanes, which it binds too weakly or not at all. In rev-vdW-DF2, 7 differences between them of over 0.2 eV (0.61 on average) were 25% off, and 100% had the right sign. So rev-vdW-DF2 missed our pass mark (0.2 eV and 25%, with differences under 50% off and 85% right in sign). Trends between faces are barely tested. No measured case had a halogen, a precursor or a large ligand, or was on Mo or a compound.", "Against the 7 densest layers seen in vacuum on Ru and Rh, the mean absolute error was 0.10 of a layer (17% of the mean size) in rev-vdW-DF2, 0.14 (23%) in r²SCAN+rVV10, 0.10 (17%) in optB88-vdW and 0.08 (14%) in RPBE. Ours end where one more molecule binds by under 30 kT, partly at assumed temperatures, and Cl's and Br's were 56% and 31% too dense in rev-vdW-DF2, though slow sticking may limit the measured ones. Against 2 measured falls of binding with coverage on Ru, the mean absolute error was 0.18 eV (41% of the mean size) in rev-vdW-DF2, 0.15 (34%) in r²SCAN+rVV10, 0.18 (40%) in optB88-vdW and 0.07 (16%) in RPBE. So rev-vdW-DF2 met our pass mark (20% in the layers, and 0.2 eV and 50% in the falls). No measured case was of a large ligand, or on Mo or a compound.", "For 42 random fragments and faces, a search twice as long from another seed differed by 0.010 eV a copy on average over 216 counts (4% of their mean change with coverage), and 0.24 at worst, where no atom of the slab had moved by over 0.8 Å. Where one had, it was 0.037 eV a copy on average over 69 counts (11% of their mean change with coverage), and 0.23 at worst.", "In 54 random cases with no spin in the narrower cells, VASP's r²SCAN+rVV10 gave the changes in a copy's mean energy with coverage within 0.011 eV of this program's on average (2.4% of their mean size), and 0.05 eV at worst."], "search": "At each count the learned potential PET-MAD began 48 to 128 relaxations, of ordered and random arrangements and of changes to the lowest. Another learned potential also ranked the lowest, with short anneals. DFT relaxed up to 5 of each count, and a lower one may exist.", "reaction": "Ta(solid) + 5 CH4(g) → Ta(Cp)* + 7.5 H2(g)", "how_to_read": "A further copy's energy is the mean for those added since the row before. Structures have z from the clean slab's highest atom, and leave out H. Distances between copies leave out H.", "clean_face_in_rev-vdW-DF2": {"sides_Å": [[14.96, 0.0], [-5.21, 13.09]], "repeats_of_its_smallest_cell": 7, "work_function_eV": 4.27, "highest_atoms_Å": "N 0.51 12.79 -2.36; N 2.09 3.45 -2.36; N 4.13 9.05 -2.36; N 11.39 1.58 -2.36; N 7.76 5.31 -2.36; N 9.80 10.92 -2.36; N -1.53 7.18 -2.36; N 1.72 10.31 -1.82; N 3.30 0.96 -1.82; N 5.34 6.57 -1.82; N 7.38 12.18 -1.82; N 8.97 2.83 -1.82; N 11.01 8.44 -1.82; N -0.32 4.70 -1.82; Ta 3.79 10.96 -1.22; Ta 5.38 1.61 -1.22; Ta 7.42 7.22 -1.22; Ta 9.46 12.83 -1.22; Ta 11.04 3.48 -1.22; Ta -1.88 9.09 -1.22; Ta 1.75 5.35 -1.22; Ta 1.30 8.51 -0.89; Ta -2.33 12.25 -0.89; Ta 4.93 4.77 -0.89; Ta 6.97 10.38 -0.89; Ta 8.55 1.03 -0.89; Ta 10.60 6.64 -0.89; Ta -0.74 2.90 -0.89; N -0.83 10.91 -0.83; N 0.76 1.56 -0.83; N 2.80 7.17 -0.83; N 4.84 12.78 -0.83; N 6.43 3.43 -0.83; N 8.47 9.04 -0.83; N 12.10 5.30 -0.83; Ta 1.07 11.96 -0.56; Ta 2.66 2.61 -0.56; Ta 4.70 8.22 -0.56; Ta 11.95 0.74 -0.56; Ta 8.32 4.48 -0.56; Ta 10.36 10.09 -0.56; Ta -0.97 6.35 -0.56; N -0.46 8.18 0.00; N -4.08 11.92 0.00; N 3.17 4.44 0.00; N 5.21 10.05 0.00; N 6.80 0.70 0.00; N 8.84 6.31 0.00; N 12.47 2.57 0.00"}, "layers": [{"copies": 1, "per_nm²": 0.5, "each_further_copy_eV": {"rev-vdW-DF2": 3.91, "r²SCAN+rVV10": 4.48, "optB88-vdW": 3.87, "RPBE": 5.38, "range": "1.51 eV, 34% of their mean size (0.61 eV without RPBE)", "signs": "agree"}, "in_rev-vdW-DF2": {"copies_by_their_bonds": {"C to 1 Ta; Ta to 2 N and 4 Ta": 1}, "bonds_to_the_slab_Å": {"C–Ta": "2.65", "Ta–N": "2.02 to 2.08", "Ta–Ta": "2.86 to 3.42"}, "mean_bader_charge_e": 0.75, "work_function_eV": 3.96, "largest_move_of_a_slab_atom_Å": 0.15, "structure_Å": "Ta 3.10 6.32 1.00; C 4.74 6.42 2.66; C 3.58 6.00 3.35; C 2.60 7.03 3.25; C 3.18 8.14 2.58; C 4.50 7.76 2.14"}}, {"copies": 2, "per_nm²": 1.0, "each_further_copy_eV": {"rev-vdW-DF2": 3.84, "r²SCAN+rVV10": 4.42, "optB88-vdW": 3.79, "RPBE": 5.4, "range": "1.61 eV, 37% of their mean size (0.63 eV without RPBE)", "signs": "agree"}, "mean_of_all_copies_eV": {"rev-vdW-DF2": 3.88, "r²SCAN+rVV10": 4.45, "optB88-vdW": 3.83, "RPBE": 5.39}, "in_rev-vdW-DF2": {"copies_by_their_bonds": {"C to 1 Ta; Ta to 2 N and 4 Ta": 2}, "bonds_to_the_slab_Å": {"C–Ta": "2.62 to 2.71", "Ta–N": "2.02 to 2.07", "Ta–Ta": "2.84 to 3.43"}, "to_the_nearest_other_copy_Å": "4.11", "mean_bader_charge_e": 0.72, "work_function_eV": 3.76, "largest_move_of_a_slab_atom_Å": 0.15, "structure_Å": "Ta 8.76 8.21 0.99; C 10.41 8.25 2.65; C 9.22 7.91 3.35; C 8.30 8.99 3.24; C 8.93 10.06 2.55; C 10.22 9.59 2.10; Ta 1.08 0.71 0.99; C 0.61 1.29 3.29; C 1.15 2.44 2.66; C 2.48 2.11 2.19; C 2.76 0.75 2.64; C 1.61 0.27 3.32"}}, {"copies": 3, "per_nm²": 1.5, "each_further_copy_eV": {"rev-vdW-DF2": 4.0, "r²SCAN+rVV10": 4.57, "optB88-vdW": 3.89, "RPBE": 5.56, "range": "1.67 eV, 37% of their mean size (0.68 eV without RPBE)", "signs": "agree"}, "mean_of_all_copies_eV": {"rev-vdW-DF2": 3.92, "r²SCAN+rVV10": 4.49, "optB88-vdW": 3.85, "RPBE": 5.45}, "in_rev-vdW-DF2": {"copies_by_their_bonds": {"C to 1 Ta; Ta to 2 N and 4 Ta": 2, "Ta to 2 N and 4 Ta": 1}, "bonds_to_the_slab_Å": {"C–Ta": "2.60 to 2.70", "Ta–N": "2.01 to 2.10", "Ta–Ta": "2.82 to 3.44"}, "to_the_nearest_other_copy_Å": "3.61 to 3.97", "mean_bader_charge_e": 0.7, "work_function_eV": 3.71, "largest_move_of_a_slab_atom_Å": 0.17, "structure_Å": "Ta 1.06 0.71 0.99; C 0.95 2.59 2.52; C 2.32 2.27 2.18; C 2.60 0.97 2.76; C 1.41 0.50 3.38; C 0.39 1.47 3.19; Ta -0.50 10.13 1.03; C 1.19 10.38 2.76; C 0.51 9.15 3.01; C -0.84 9.44 3.30; C -1.01 10.86 3.24; C 0.25 11.44 2.93; Ta 8.76 8.18 1.00; C 10.35 8.34 2.67; C 9.17 7.96 3.37; C 8.20 8.99 3.21; C 8.79 10.07 2.50; C 10.12 9.67 2.09"}}, {"copies": 4, "per_nm²": 2.0, "each_further_copy_eV": {"rev-vdW-DF2": 3.76, "r²SCAN+rVV10": 4.33, "optB88-vdW": 3.73, "RPBE": 5.56, "range": "1.83 eV, 42% of their mean size (0.60 eV without RPBE)", "signs": "agree"}, "mean_of_all_copies_eV": {"rev-vdW-DF2": 3.88, "r²SCAN+rVV10": 4.45, "optB88-vdW": 3.82, "RPBE": 5.47}, "in_rev-vdW-DF2": {"copies_by_their_bonds": {"C to 1 Ta; Ta to 2 N and 4 Ta": 4}, "bonds_to_the_slab_Å": {"C–Ta": "2.63 to 2.73", "Ta–N": "2.00 to 2.08", "Ta–Ta": "2.82 to 3.40"}, "to_the_nearest_other_copy_Å": "3.69 to 4.21", "mean_bader_charge_e": 0.66, "work_function_eV": 3.54, "largest_move_of_a_slab_atom_Å": 0.17, "structure_Å": "Ta 1.10 0.73 0.99; C 1.24 2.49 2.64; C 2.54 2.09 2.15; C 2.76 0.73 2.63; C 1.60 0.31 3.33; C 0.65 1.38 3.29; Ta 3.11 6.32 0.99; C 4.72 6.45 2.66; C 3.56 5.99 3.35; C 2.56 7.00 3.25; C 3.10 8.13 2.58; C 4.44 7.79 2.14; Ta 8.82 8.23 1.00; C 10.47 8.15 2.65; C 9.26 7.93 3.36; C 8.44 9.10 3.23; C 9.18 10.09 2.53; C 10.41 9.49 2.09; Ta 5.05 11.92 1.01; C 4.66 13.92 2.32; C 6.08 13.64 2.18; C 6.32 12.39 2.91; C 5.08 11.94 3.42; C 4.06 12.84 3.02"}}, {"copies": 5, "per_nm²": 2.6, "each_further_copy_eV": {"rev-vdW-DF2": 4.16, "r²SCAN+rVV10": 4.74, "optB88-vdW": 4.01, "RPBE": 6.05, "range": "2.04 eV, 43% of their mean size (0.73 eV without RPBE)", "signs": "agree"}, "mean_of_all_copies_eV": {"rev-vdW-DF2": 3.93, "r²SCAN+rVV10": 4.51, "optB88-vdW": 3.86, "RPBE": 5.59}, "in_rev-vdW-DF2": {"copies_by_their_bonds": {"C to 1 Ta; Ta to 2 N and 4 Ta": 4, "Ta to 2 N and 4 Ta": 1}, "bonds_to_the_slab_Å": {"C–Ta": "2.60 to 2.76", "Ta–N": "2.00 to 2.10", "Ta–Ta": "2.79 to 3.45"}, "to_the_nearest_other_copy_Å": "3.47 to 3.62", "mean_bader_charge_e": 0.65, "work_function_eV": 3.62, "largest_move_of_a_slab_atom_Å": 0.18, "structure_Å": "Ta 8.74 8.31 1.04; C 9.60 7.29 3.05; C 8.22 7.56 3.26; C 8.04 8.98 3.23; C 9.32 9.58 3.02; C 10.28 8.53 2.89; Ta -0.61 10.04 1.02; C -1.67 11.02 2.97; C -1.02 12.08 2.28; C 0.40 11.79 2.21; C 0.59 10.55 2.96; C -0.68 10.10 3.42; Ta -2.46 4.47 1.01; C -1.68 3.70 3.20; C -2.65 4.71 3.43; C -2.17 5.94 2.88; C -0.92 5.68 2.20; C -0.61 4.27 2.43; Ta 5.16 11.94 0.99; C 4.51 12.82 3.17; C 5.13 13.89 2.48; C 6.48 13.47 2.14; C 6.68 12.17 2.75; C 5.47 11.79 3.39; Ta 3.15 6.32 1.00; C 4.63 7.71 2.08; C 4.74 6.38 2.68; C 3.52 6.12 3.37; C 2.65 7.23 3.19; C 3.35 8.25 2.48"}}, {"copies": 6, "per_nm²": 3.1, "each_further_copy_eV": {"rev-vdW-DF2": 3.98, "r²SCAN+rVV10": 4.54, "optB88-vdW": 3.87, "RPBE": 6.07, "range": "2.20 eV, 48% of their mean size (0.67 eV without RPBE)", "signs": "agree"}, "mean_of_all_copies_eV": {"rev-vdW-DF2": 3.94, "r²SCAN+rVV10": 4.51, "optB88-vdW": 3.86, "RPBE": 5.67}, "in_rev-vdW-DF2": {"copies_by_their_bonds": {"Ta to 2 N and 4 Ta": 3, "C to 1 Ta; Ta to 2 N and 4 Ta": 3}, "bonds_to_the_slab_Å": {"C–Ta": "2.59 to 2.65", "Ta–N": "1.99 to 2.11", "Ta–Ta": "2.79 to 3.46"}, "to_the_nearest_other_copy_Å": "3.34 to 3.45", "mean_bader_charge_e": 0.65, "work_function_eV": 3.67, "largest_move_of_a_slab_atom_Å": 0.2, "structure_Å": "Ta 5.00 12.08 1.03; C 6.33 12.32 3.06; C 5.63 11.08 3.16; C 4.23 11.36 3.20; C 4.07 12.78 3.13; C 5.37 13.37 3.05; Ta 2.98 6.32 1.00; C 1.92 7.27 2.97; C 2.48 8.34 2.19; C 3.92 8.12 2.08; C 4.21 6.93 2.89; C 2.99 6.44 3.43; Ta 1.20 0.73 1.02; C 2.75 1.89 2.25; C 3.06 0.47 2.41; C 2.01 -0.14 3.15; C 1.04 0.86 3.45; C 1.50 2.11 2.95; Ta 12.38 4.52 1.05; C 11.97 3.85 3.33; C 11.88 5.28 3.27; C 13.18 5.79 2.95; C 14.05 4.68 2.78; C 13.31 3.49 3.03; Ta 8.84 8.24 1.00; C 8.49 8.94 3.31; C 9.05 10.04 2.61; C 10.32 9.61 2.07; C 10.57 8.27 2.57; C 9.44 7.87 3.33; Ta 6.79 2.57 1.02; C 6.82 4.70 2.28; C 8.14 4.16 2.10; C 8.19 2.91 2.84; C 6.91 2.68 3.41; C 6.05 3.76 3.01"}}, {"copies": 7, "per_nm²": 3.6, "each_further_copy_eV": {"rev-vdW-DF2": 4.52, "r²SCAN+rVV10": 5.0, "optB88-vdW": 4.44, "RPBE": 7.02, "range": "2.58 eV, 49% of their mean size (0.56 eV without RPBE)", "signs": "agree"}, "mean_of_all_copies_eV": {"rev-vdW-DF2": 4.03, "r²SCAN+rVV10": 4.58, "optB88-vdW": 3.94, "RPBE": 5.86}, "in_rev-vdW-DF2": {"copies_by_their_bonds": {"C to 1 Ta; Ta to 2 N and 4 Ta": 4, "Ta to 2 N and 4 Ta": 3}, "bonds_to_the_slab_Å": {"C–Ta": "2.60 to 2.76", "Ta–N": "1.99 to 2.13", "Ta–Ta": "2.84 to 3.42"}, "to_the_nearest_other_copy_Å": "3.16 to 3.25", "mean_bader_charge_e": 0.64, "work_function_eV": 3.6, "largest_move_of_a_slab_atom_Å": 0.22, "structure_Å": "Ta -0.56 10.09 1.00; C 0.37 11.83 2.20; C 0.73 10.61 2.91; C -0.45 10.02 3.43; C -1.56 10.82 3.04; C -1.07 11.97 2.34; Ta -2.56 4.46 1.01; C -1.53 6.20 2.11; C -1.09 4.98 2.78; C -2.21 4.41 3.44; C -3.36 5.20 3.15; C -2.95 6.34 2.40; Ta 3.02 6.30 1.02; C 4.30 7.86 2.30; C 4.12 6.65 3.07; C 2.73 6.52 3.38; C 2.05 7.63 2.79; C 3.01 8.48 2.19; Ta 5.16 11.91 1.01; C 4.33 13.12 2.95; C 5.12 14.05 2.23; C 6.45 13.52 2.10; C 6.49 12.29 2.87; C 5.19 12.06 3.41; Ta 6.68 2.60 1.00; C 7.83 4.26 2.14; C 7.91 3.03 2.93; C 6.60 2.72 3.40; C 5.70 3.71 2.91; C 6.45 4.69 2.21; Ta 0.93 0.85 1.04; C 2.23 1.41 3.06; C 1.47 0.26 3.38; C 0.09 0.58 3.29; C 0.00 1.96 2.92; C 1.32 2.48 2.79; Ta 8.62 8.38 1.05; C 7.60 9.24 3.03; C 8.91 9.81 2.96; C 9.85 8.76 3.12; C 9.13 7.55 3.29; C 7.74 7.83 3.23"}}, {"copies": 8, "per_nm²": 4.1, "each_further_copy_eV": {"rev-vdW-DF2": 5.32, "r²SCAN+rVV10": 5.71, "optB88-vdW": 5.24, "RPBE": 7.73, "range": "2.49 eV, 42% of their mean size (0.47 eV without RPBE)", "signs": "agree"}, "mean_of_all_copies_eV": {"rev-vdW-DF2": 4.19, "r²SCAN+rVV10": 4.72, "optB88-vdW": 4.1, "RPBE": 6.1}, "in_rev-vdW-DF2": {"copies_by_their_bonds": {"Ta to 2 N and 4 Ta": 2, "C to 1 Ta; Ta to 2 N and 4 Ta": 2, "C to 1 Ta; H to 1 Ta; Ta to 2 N and 4 Ta": 1, "C to 1 Ta; Ta to 1 N and 2 Ta": 1, "Ta to 2 N and 3 Ta": 1, "Ta to 4 Ta": 1}, "bonds_to_the_slab_Å": {"C–Ta": "2.48 to 2.67", "H–Ta": "2.19", "Ta–N": "2.01 to 2.21", "Ta–Ta": "2.83 to 3.55"}, "to_the_nearest_other_copy_Å": "2.75 to 3.27", "contacts_of_bonding_length_between_copies": {"Ta–Ta": 3, "C–Ta": 1}, "mean_bader_charge_e": 0.49, "work_function_eV": 3.46, "largest_move_of_a_slab_atom_Å": 0.22, "structure_Å": "Ta 8.59 8.40 1.13; C 7.48 7.78 3.20; C 7.80 9.16 3.32; C 9.22 9.26 3.35; C 9.76 7.96 3.26; C 8.69 7.05 3.19; Ta 6.67 2.73 1.02; C 6.94 4.64 2.46; C 8.19 4.15 1.96; C 8.43 2.86 2.59; C 7.30 2.53 3.36; C 6.35 3.61 3.24; Ta 4.07 3.60 1.70; C 3.06 3.78 3.86; C 3.47 2.41 3.80; C 2.84 1.79 2.71; C 2.00 2.75 2.04; C 2.13 4.01 2.78; Ta 5.31 11.80 1.22; C 4.37 10.88 3.31; C 3.29 11.48 2.62; C 3.55 12.87 2.55; C 4.77 13.14 3.21; C 5.30 11.90 3.67; Ta 12.43 4.43 0.99; C 11.77 5.39 3.11; C 12.54 6.38 2.44; C 13.84 5.83 2.16; C 13.87 4.50 2.78; C 12.60 4.26 3.38; Ta -0.70 10.17 1.01; C 0.09 10.38 3.34; C -0.96 9.42 3.36; C -2.15 10.05 2.92; C -1.84 11.42 2.65; C -0.45 11.63 2.92; Ta 3.02 6.25 1.15; C 2.93 8.52 1.94; C 4.25 7.93 2.09; C 4.11 6.87 3.11; C 2.74 6.86 3.50; C 2.02 7.80 2.74; Ta 13.31 -1.06 1.41; C 15.10 -0.77 3.11; C 13.89 -0.78 3.86; C 13.15 0.36 3.49; C 13.87 1.06 2.49; C 15.08 0.36 2.27"}}, {"copies": 9, "per_nm²": 4.6, "each_further_copy_eV": {"rev-vdW-DF2": 8.24, "r²SCAN+rVV10": 9.04, "optB88-vdW": 8.08, "RPBE": 10.25, "range": "2.17 eV, 24% of their mean size (0.96 eV without RPBE)", "signs": "agree"}, "mean_of_all_copies_eV": {"rev-vdW-DF2": 4.64, "r²SCAN+rVV10": 5.2, "optB88-vdW": 4.55, "RPBE": 6.56}, "in_rev-vdW-DF2": {"copies_by_their_bonds": {"Ta to 2 N and 4 Ta": 4, "Ta to 1 N and 4 Ta": 3, "C to 1 Ta (×2); H to 1 Ta (×2); Ta to 2 N and 4 Ta": 1, "Ta to 4 Ta": 1}, "bonds_to_the_slab_Å": {"C–Ta": "2.42 to 2.47", "H–Ta": "2.18 to 2.20", "Ta–N": "2.04 to 2.29", "Ta–Ta": "2.82 to 3.63"}, "to_the_nearest_other_copy_Å": "2.75 to 3.04", "contacts_of_bonding_length_between_copies": {"Ta–Ta": 6, "C–Ta": 1}, "mean_bader_charge_e": 0.39, "work_function_eV": 3.79, "largest_move_of_a_slab_atom_Å": 0.38, "structure_Å": "Ta 8.79 8.24 1.16; C 8.70 6.97 3.32; C 7.42 7.51 3.03; C 7.51 8.93 3.10; C 8.86 9.24 3.40; C 9.60 8.05 3.51; Ta 5.32 11.88 1.18; C 4.42 10.92 3.27; C 3.34 11.55 2.60; C 3.60 12.95 2.58; C 4.82 13.18 3.25; C 5.35 11.93 3.66; Ta -0.46 13.61 1.28; C -1.91 13.06 3.14; C -0.71 13.49 3.74; C 0.33 12.61 3.35; C -0.22 11.60 2.51; C -1.62 11.90 2.36; Ta -2.58 7.84 1.28; C -2.02 7.58 4.98; C -2.56 8.81 5.39; C -2.50 9.71 4.32; C -1.92 9.03 3.21; C -1.60 7.70 3.64; Ta 6.43 2.76 1.08; C 7.40 4.44 2.25; C 5.99 4.54 2.55; C 5.63 3.41 3.32; C 6.80 2.63 3.54; C 7.88 3.24 2.91; Ta 2.76 6.50 1.10; C 3.89 7.72 2.86; C 2.68 7.56 3.55; C 1.61 8.01 2.77; C 2.13 8.63 1.57; C 3.60 8.48 1.65; Ta 1.01 4.31 1.40; C 2.48 4.68 3.14; C 1.21 4.98 3.76; C 0.50 3.77 3.89; C 1.27 2.73 3.34; C 2.49 3.26 2.86; Ta 8.14 12.00 1.33; C 9.93 12.20 3.00; C 8.72 12.29 3.75; C 8.03 13.44 3.33; C 8.78 14.05 2.29; C 9.97 13.29 2.11; Ta 12.41 4.58 1.10; C 12.43 3.40 3.27; C 11.19 3.21 2.61; C 10.56 4.47 2.50; C 11.41 5.44 3.08; C 12.57 4.78 3.55"}}, {"copies": 10, "per_nm²": 5.1, "each_further_copy_eV": {"rev-vdW-DF2": 8.71, "r²SCAN+rVV10": 9.52, "optB88-vdW": 8.77, "RPBE": 11.4, "range": "2.69 eV, 28% of their mean size (0.81 eV without RPBE)", "signs": "agree"}, "mean_of_all_copies_eV": {"rev-vdW-DF2": 5.05, "r²SCAN+rVV10": 5.63, "optB88-vdW": 4.97, "RPBE": 7.04}, "in_rev-vdW-DF2": {"copies_by_their_bonds": {"C to 1 Ta (×2); Ta to 2 N and 4 Ta": 1, "Ta to 2 N and 3 Ta": 1, "Ta to 1 N": 1, "C to 1 Ta; H to 1 Ta; Ta to 2 N and 4 Ta": 1, "Ta to 2 N and 4 Ta": 1, "H to 1 Ta; Ta to 2 N and 4 Ta": 1, "C to 1 Ta; H to 1 Ta; Ta to 2 N and 3 Ta": 1, "Ta to 1 N and 2 Ta": 1, "Ta to 3 Ta": 1, "C to 1 Ta; H to 1 Ta; Ta to 1 N and 4 Ta": 1}, "bonds_to_the_slab_Å": {"C–Ta": "2.38 to 2.73", "H–Ta": "2.14 to 2.27", "Ta–N": "2.07 to 2.33", "Ta–Ta": "2.73 to 3.53"}, "to_the_nearest_other_copy_Å": "2.24 to 2.99", "contacts_of_bonding_length_between_copies": {"Ta–Ta": 8, "C–Ta": 4, "H–Ta": 1}, "mean_bader_charge_e": 0.37, "work_function_eV": 3.6, "largest_move_of_a_slab_atom_Å": 0.29, "structure_Å": "Ta 3.01 6.51 1.14; C 4.89 7.44 1.99; C 4.04 7.27 3.14; C 3.89 5.88 3.39; C 4.58 5.18 2.40; C 5.26 6.10 1.54; Ta 12.97 4.34 1.24; C 11.35 4.26 3.08; C 11.26 5.48 2.35; C 12.47 6.22 2.56; C 13.32 5.42 3.38; C 12.61 4.24 3.71; Ta -4.29 12.35 2.52; C -3.19 12.48 4.72; C -4.04 11.34 4.70; C -5.38 11.81 4.60; C -5.35 13.23 4.54; C -3.99 13.63 4.63; Ta 6.77 2.60 1.01; C 8.56 2.24 2.41; C 7.48 1.99 3.31; C 6.74 3.20 3.45; C 7.40 4.21 2.72; C 8.49 3.63 1.99; Ta 8.66 8.19 1.06; C 9.86 8.01 3.22; C 8.92 6.96 3.35; C 7.63 7.51 3.28; C 7.75 8.92 3.12; C 9.14 9.23 3.13; Ta -0.52 10.12 1.22; C -1.95 9.94 3.06; C -2.77 10.74 2.17; C -2.03 12.07 2.02; C -0.83 11.95 2.81; C -0.88 10.74 3.54; Ta 10.85 -1.04 1.16; C 12.65 0.21 1.77; C 12.81 -1.11 2.34; C 11.83 -1.22 3.38; C 11.08 -0.01 3.42; C 11.62 0.89 2.49; Ta 0.49 7.52 2.03; C 0.52 6.16 5.99; C -0.78 6.75 6.15; C -0.93 7.75 5.21; C 0.25 7.80 4.38; C 1.16 6.82 4.95; Ta 2.10 9.80 1.68; C 3.96 10.30 3.03; C 2.99 10.19 4.06; C 2.06 11.24 3.88; C 2.43 12.00 2.76; C 3.66 11.48 2.25; Ta 0.95 4.31 1.28; C 0.90 1.45 1.99; C -0.01 2.48 2.64; C 0.82 3.35 3.43; C 2.14 3.24 2.94; C 2.12 2.30 1.81"}}], "denser_layers": "The search stopped once further copies bound over 3.5 eV more weakly than a lone one on PET-MAD. Beyond 8 in the cell further copies bind over 3.5 eV more weakly than a lone one in rev-vdW-DF2, so those rows are forced packings. A real layer may saturate well before that.", "whether_the_methods_agree_on_further_copies": {"margin_eV": 0.05, "on_each_member's_sign": {"agree": 10, "disagree": 0}, "on_each_pair's_order": {"agree": 37, "disagree": 2, "too_close_to_tell": 6}}, "run_times": ["a search for a fragment's layers with the learned potential PET-MAD (289 atoms): 12,532 s on 16 vCPUs (AMD EPYC).", "anneals by molecular dynamics, and relaxations with a learned potential, and not DFT, 10 runs (179 to 278 atoms): 104 to 181 s each on one shared H100.", "relaxations with a learned potential, and not DFT, 10 runs (179 to 278 atoms): 2 to 5 s each on one shared H100.", "rev-vdW-DF2 relaxation of a slab in our DFT code, 23 runs (168 to 223 atoms): 202 to 8,533 s each on 16 vCPUs (AMD EPYC, Intel Xeon).", "a run of our DFT code that needed more memory, 11 runs (168 to 278 atoms): 312 to 722 s each on 16 vCPUs (AMD EPYC, Intel Xeon).", "rev-vdW-DF2 single point on a slab in our DFT code, with a search for lower electronic states, 11 runs (168 to 278 atoms): 555 to 2,235 s each on 32 vCPUs (AMD EPYC, Intel Xeon).", "r²SCAN+rVV10 single point on a slab in our DFT code, with a search for lower electronic states, 11 runs (168 to 278 atoms): 440 to 1,710 s each on 16 vCPUs (AMD EPYC, Intel Xeon).", "optB88-vdW single point on a slab in our DFT code, with a search for lower electronic states, 11 runs (168 to 278 atoms): 178 to 732 s each on 16 vCPUs (AMD EPYC, Intel Xeon).", "RPBE single point on a slab in our DFT code, with a search for lower electronic states, 11 runs (168 to 278 atoms): 188 to 625 s each on 16 vCPUs (AMD EPYC, Intel Xeon).", "rev-vdW-DF2 single point on a slab in our DFT code, with a search for lower electronic states (168 atoms): 192 s on 16 vCPUs (AMD EPYC).", "rev-vdW-DF2 relaxation of a slab in our DFT code, 20 runs (234 to 278 atoms): 1,029 to 5,567 s each on 32 vCPUs (AMD EPYC, Intel Xeon)."]}